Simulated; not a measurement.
{"formula": "C11H16N4O5", "space_group": "P2_1", "property": "refractive index and optical absorption", "method": {"name": "r²SCAN+rVV10 by independent particles, moved to HSE06's gap, without excitons, local fields, phonons or spin–orbit coupling", "program": "dft", "known_error": "In our tests on three crystals of molecules or rare-gas atoms the refractive index was 6 to 9% too high, partly because their relaxed cells are denser than the measured ones."}, "notes": ["The onsets rest on HSE06's gap, which is too narrow in such crystals, and leave out excitons, which lower a real edge and so take back much of that error, or reverse it. In our two tests, that gap lay 0.3 and 0.4 eV above the measured edge of absorption.", "Coordinates of k are in the reciprocal axes of the conventional cell.", "The remaining notes are on the crystal's structure and ground state.", "In a crystal of molecules, the gap in r²SCAN+rVV10 was typically 35 to 45% narrower than by G₀W₀ in our tests."], "structure": {"cell": {"a": 4.863, "b": 15.245, "c": 8.584, "beta": 98.9}, "sites": [["C", "2a", -0.0019, 0, 0.3223], ["C", "2a", 0.0583, 0.7009, 0.4251], ["C", "2a", 0.0694, 0.5545, 0.8269], ["C", "2a", 0.1736, 0.3003, 0.4712], ["C", "2a", 0.2299, 0.0374, 0.4391], ["C", "2a", 0.2493, 0.361, 0.3493], ["C", "2a", 0.2693, 0.3131, 0.1936], ["C", "2a", 0.3005, 0.5127, 0.9433], ["C", "2a", 0.3195, 0.2815, 0.6171], ["C", "2a", 0.3906, 0.3763, 0.0853], ["C", "2a", 0.4144, 0.5759, 0.0791], ["H", "2a", 0.0063, 0.4285, 0.0273], ["H", "2a", 0.0601, 0.9331, 0.2952], ["H", "2a", 0.0627, 0.2911, 0.1394], ["H", "2a", 0.1148, 0.064, 0.116], ["H", "2a", 0.0985, 0.4141, 0.3241], ["H", "2a", 0.1369, 0.6196, 0.7955], ["H", "2a", 0.1852, 0.4928, 0.6196], ["H", "2a", 0.2124, 0.6529, 0.4049], ["H", "2a", 0.2393, 0.1871, 0.7857], ["H", "2a", 0.3945, 0.0342, 0.6576], ["H", "2a", 0.3685, 0.19, 0.292], ["H", "2a", 0.3529, 0.7509, 0.7072], ["H", "2a", 0.4514, 0.3905, 0.3923], ["H", "2a", 0.4755, 0.4975, 0.8817], ["H", "2a", 0.4763, 0.203, 0.121], ["H", "2a", 0.5145, 0.3059, 0.6787], ["O", "2a", 0.2313, 0.0082, 0.583], ["O", "2a", 0.357, 0.8783, 0.919], ["O", "2a", 0.3643, 0.5585, 0.2143], ["O", "2a", 0.4058, 0.0882, 0.4037], ["O", "2a", 0.4449, 0.1404, 0.9566], ["N", "2a", 0.0629, 0.7493, 0.5539], ["N", "2a", 0.1684, 0.2192, 0.6814], ["N", "2a", 0.2055, 0.4314, 0.0046], ["N", "2a", 0.4522, 0.2359, 0.2246]], "relaxed_in": "r²SCAN+rVV10", "starting_structure": "a measured one from the Crystallography Open Database"}, "values": {"refractive_index_at_long_wavelengths": 1.64, "electronic_permittivity": 2.68, "refractive_index_at_589_nm": 1.66, "refractive_index_at_589_nm_by_polarisation": {"along b": 1.62, "at 25° from a": 1.65, "at 34° from c": 1.7}, "birefringence_at_long_wavelengths": 0.066, "birefringence_at_589_nm": 0.071, "abbe_number": 44, "onset_of_direct_absorption_at_1_per_μm_eV": 5.41, "onset_above_band_gap_eV": 0.21, "onset_of_direct_absorption_at_10_per_μm_eV": 5.63, "direct_absorption_at_589_nm_per_μm": 0, "efficiency_of_an_ideal_solar_cell_0.5_μm_thick_by_direct_absorption_percent": 0.0}, "ground_state": {"method": "r²SCAN+rVV10", "program": "dft", "energy_above_hull_meV_per_atom": 143, "magnetic_order": "none"}, "notes_on_the_results": {"notes": ["Every transition is moved up by 0.93 eV, which makes the least direct gap 5.40 eV, as in HSE06. The band gap in HSE06 is 5.20 eV, and without phonons nothing is absorbed between the two.", "The transition across r²SCAN+rVV10's least direct gap, at the zone-boundary point k = (0.5, 0, −0.5), is weak: its Kane energy 2|p|²/m is 0.23 eV, as a mean over polarisations. That is summed over the 2 transitions within about 0.03 eV of the lowest. The first transition at that point whose mean Kane energy is 1 eV or more lies 0.62 eV higher.", "The polarisations' onsets lie close together: their spread, from where one reaches 1 per μm to where all do, is 0.08 eV.", "Up to 12 eV, the mean ε₂, smoothed by 0.1 eV, has peaks of 1.4 at 6.1 eV, 2.0 at 7.2 eV, 2.5 at 7.7 eV and 1.5 at 9.2 eV."]}, "run_times": {"this_property": ["HSE06 single point with band energies (72 atoms, 8 k-points, bands at 4 k-points): 20 s on 16 vCPUs (AMD EPYC).", "r²SCAN+rVV10 single point with independent-particle optics (72 atoms, 36 k-points, 18-point k-mesh for the optics, 271 bands, k·p interpolation between the k-points): 2.3 min on 16 vCPUs (Intel Xeon).", "r²SCAN+rVV10 single point with independent-particle optics (72 atoms, 36 k-points, 1 k-point for the optics, 104 empty bands): 60 s on 16 vCPUs (Intel Xeon).", "Together these used 58 vCPU-minutes."]}}